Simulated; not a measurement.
{"formula": "Li3PuO4", "space_group": "I4/mmm", "property": "relaxed structure and formation energy", "method": {"name": "r²SCAN", "program": "dft", "known_error": "On compounds of Pa to Cm in our tests, with or without rVV10, it missed over 50 measured formation enthalpies by 0.07 to 0.08 eV per atom and 147 volumes by 2.2% on average."}, "notes": ["A learned potential took the relaxation's first steps, and DFT finished it. No distortion of lower symmetry was looked for, except any that an order of spins or orbitals brings, so the crystal may be unstable against one.", "The values with spin–orbit coupling rest on a further run, with no atom moved and the spins started along c. All the others leave it out. With Pa to Cm we haven't tested the coupling's effect on the formation energy against measurement, and it can differ much between functionals and between programs.", "The hull is built from a list of measured and predicted phases of these elements, in the same method. Most of those were relaxed by a learned potential and then loosely by DFT, which in a few left the potential's cell as it was.", "In our tests the cohesive energies of Th to Cm missed by up to 1 eV per atom.", "The density takes Pu's mass number as 244.", "A label such as Li1 counts that element's sites, in the structure's order.", "The formation energy is relative to bcc Li, distorted δ-Pu (not its usual form, antiferromagnetic in r²SCAN, unlike the real metal) and O₂ molecules.", "Our list of phases has no other structure of this formula, so none was compared.", "A partly filled 5f shell has several states in r²SCAN, and a calculation can end in one that is up to 0.1 eV per atom above the lowest, with another gap and another ranking of the magnetic orders.", "The moments on plutonium are the spins alone, without the orbital moment, which opposes the spin and is usually as large or larger. The real moments on plutonium, and their order, may be quite different, or they may vanish.", "Plutonium has no stable isotope, so this crystal is radioactive.", "Its gap is called direct or indirect in the zone of the magnetic cell, which is twice as large as the crystal's primitive cell and folds its bands. r²SCAN puts the filled 5f levels of plutonium too high and the empty ones too low, so the real gap may be much wider than r²SCAN's, as it was by 1.5 to 2 eV in our tests of three dioxides.", "r²SCAN can choose the wrong magnetic order, or give one to a crystal that really has none."], "structure": {"cell": {"a": 4.463, "c": 8.267}, "sites": [["Li", "2a", 0, 0, 0], ["Li", "4d", 0, 0.5, 0.25], ["Pu", "2b", 0, 0, 0.5], ["O", "4c", 0, 0.5, 0], ["O", "4e", 0, 0, 0.2632]], "relaxed_in": "r²SCAN", "before_relaxation": {"source": "a calculated one from the Alexandria database", "space_group": "I4/mmm", "cell": {"a": 4.452, "c": 8.472}, "sites": [["Li", "2a", 0, 0, 0], ["Li", "4d", 0, 0.5, 0.25], ["Pu", "2b", 0, 0, 0.5], ["O", "4c", 0, 0.5, 0], ["O", "4e", 0, 0, 0.2656]]}}, "values": {"formation_energy_eV_per_atom": -2.588, "energy_above_hull_meV_per_atom": 0, "cohesive_energy_eV_per_atom": 5.0, "band_gap_eV": 0.84, "gap_is_direct": false, "least_direct_gap_eV": 1.17, "density_g_per_cm3": 6.63, "volume_Å3_per_atom": 10.29, "magnetic_order": "antiferromagnetic", "kind_of_order_is_decided_in_this_method": true, "net_moment_μB_per_formula_unit": 0.0, "formation_energy_with_spin_orbit_eV_per_atom": -2.625, "band_gap_with_spin_orbit_eV": 0.77, "dimensions_of_bonding": 3, "is_polar": false, "nearest_neighbours_Å": {"Pu–O": 1.96, "Li–O": 2.07}, "neighbours": {"Li1": "6 O (2 at 2.18 and 4 at 2.23 Å) [LiO₆ octahedron]", "Li2": "6 O (2 at 2.07 and 4 at 2.23 Å) [LiO₆ octahedron]", "Pu": "6 O (2 at 1.96 and 4 at 2.23 Å, the nearest two 180° apart) [PuO₆ octahedron, uneven bonds]", "O1": "4 Li (2 at 2.07 and 2 at 2.23 Å) and 2 Pu at 2.23 Å", "O2": "1 Pu at 1.96 Å and 5 Li (1 at 2.18 and 4 at 2.23 Å)"}, "shortest_distances_of_other_pairs_Å": {"Li–Li": 3.04, "Li–Pu": 3.04}, "lowest_mixture_of_other_formulas": [{"formula": "Li4PuO5", "space_group": "I4/m", "share_of_atoms": 0.625, "formation_energy_eV_per_atom": -2.456, "structure_is_by_analogy": true}, {"formula": "Li2O", "space_group": "Fm-3m", "share_of_atoms": 0.188, "formation_energy_eV_per_atom": -1.982, "structure_is_from": "the Materials Project"}, {"formula": "PuO2", "space_group": "Fm-3m", "share_of_atoms": 0.188, "formation_energy_eV_per_atom": -3.581, "structure_is_from": "the Materials Project"}], "energy_above_that_mixture_meV_per_atom": -10}, "measured": ["Measured on Li3PuO4 (tetragonal): density 6.45 g/cm³."], "notes_on_the_results": {"notes": ["Through its 6 O, Li1 shares edges with 8 Li and 4 Pu, and corners with 4 Li (Li–O–Li 180°) and 2 Pu. Through its 6 O, Li2 shares edges with 8 Li and 4 Pu, and corners with 6 Li (Li–O–Li 174 to 180°). Through its 6 O, Pu shares edges with 12 Li, and corners with 2 Li and 4 Pu (Pu–O–Pu 180°).", "The relaxed crystal is itself among the listed phases, one built by analogy with a form of Li₃UO₄."]}, "run_times": {"relaxation_and_ground_state": ["The learned potential PET-OMat, first guess at the structure, which DFT may not use (8 atoms): 8 s on 4 vCPUs (AMD EPYC).", "r²SCAN single point, 15 runs: from 9 s (8 atoms, 400 k-points, light settings) to 57 s (8 atoms, 432 k-points, spin-polarised) on 4 vCPUs, summing to 6.5 min.", "r²SCAN single point, 11 runs (16 atoms, spin-polarised): from 17 s (256 k-points, light settings) to 3.7 min (288 k-points) on 16 vCPUs, summing to 11 min.", "r²SCAN relaxation, 5 runs (spin-polarised): from 15 s (8 atoms, 432 k-points, 6 steps) to 93 s (16 atoms, 288 k-points, 8 steps) on 16 vCPUs, summing to 4.7 min.", "r²SCAN single point with band energies, 3 runs (16 atoms, spin-polarised): from 16 s (81 k-points, bands at 12 k-points) to 1.7 min (288 k-points, bands at 223 k-points) on 16 vCPUs, summing to 2.6 min.", "r²SCAN+SOC single point with band energies (16 atoms, 81 k-points, bands at 12 k-points): 4.2 min on 16 vCPUs (Intel Xeon).", "Together these used 6.4 vCPU-hours."]}}